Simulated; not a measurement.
{"formula": "Ag2BeSiSe4", "space_group": "I-4", "property": "point defect", "of": {"defect": "Sr on Ag's site", "site": ["Ag", "2c", 0, 0.5, 0.25]}, "method": {"name": "r²SCAN supercell at one k-point, searched from several starting structures in PBEsol, corrected for its size, and set against HSE06's band edges", "program": "VASP 6.6.1, with our DFT code for the band edges and the permittivity, and pydefect 0.10.1 for the correction", "known_error": "Twenty donors' levels were 0.15 eV from measured ones on average, but the seven deeper than 0.1 eV were 0.4 off and the worst 1.4; formation energies were 0.5 eV off for Schottky and Frenkel pairs, nearly all in halides, and a like calculation of neutral oxygen vacancies was 0.8 eV off."}, "notes": ["Charges from +1 to −1 were calculated, in a supercell of 48 atoms whose images lie 10.7 Å apart. There, at one mean-value k-point, away from Γ, VASP relaxed eleven defect structures with PBEsol, and then, with r²SCAN, the best at each charge that the defect held. A relaxation stops, often at its first step in the second functional, once it is predicted to gain under 4 meV more in the first or 8 meV in the second, and that gain is counted. One that runs out of steps may have up to 50 meV left. The size correction (after Kumagai and Oba) uses a static permittivity of 8.9 to 9.6 by axis. Of two sites it is on the one that is lowest at a charge of +1, by 0.25 eV in PBEsol. Its other charges were started only there, and on another site its levels may differ.", "Only the nearest neighbours are listed, so longer bonds may be left out.", "The remaining notes are on the crystal's structure and ground state.", "r²SCAN puts Cu's and Ag's filled d levels too high, so such a compound's gap is typically 0.6 to 1.1 eV too narrow, and can close."], "caution": "Some of these results are doubtful; see the notes after them.", "values": {"stable_charges": null, "transition_levels": null, "formation_energy_with_fermi_level_at_valence_band_top_eV": null, "formation_energy_with_fermi_level_in_mid_gap_eV": null}, "structure": {"cell": {"a": 5.907, "c": 10.243}, "sites": [["Ag", "2a", 0, 0, 0], ["Ag", "2c", 0, 0.5, 0.25], ["Be", "2b", 0, 0, 0.5], ["Si", "2d", 0, 0.5, 0.75], ["Se", "8g", 0.1946, 0.2484, 0.6219]], "relaxed_in": "r²SCAN", "starting_structure": "a calculated one from the Alexandria database"}, "ground_state": {"method": "r²SCAN", "program": "our DFT code", "energy_above_hull_meV_per_atom": 17, "magnetic_order": "none"}, "notes_on_the_results": {"notes": ["The band edges are HSE06's, by our DFT code, 2.4 eV apart. Aligned by the mean electrostatic potential, HSE06's valence-band top lies 0.39 eV below r²SCAN's, and its conduction-band bottom 0.17 eV above r²SCAN's, whose gap is 1.87 eV with the supercell's settings. Unless it is said below, a deep level stays put while those edges move, so its depth changes by that edge's shift.", "The defect's levels aren't settled, since at a charge of −1 the whole cell rearranged. Started from the same rearrangement, the perfect supercell gains nothing that matters in PBEsol, so the rearrangement is the defect's own, and reaches too far for this cell.", "The study goes on without counting those runs of the defect, so none of the numbers below is settled. That leaves no calculated state at a charge of −1, though one there may be stable. It may lie far lower, so any formation energy below may be far too high, and any charge beyond those that were calculated is a guess. As the Fermi level rises through the gap, the defect's charge goes from +1 to 0. (+1/0) isn't settled: at a charge of 0, the search for a trapped electron found only one that has at most a quarter of its orbital on any one atom, and whose depth this method can't give. It isn't known whether the defect can turn negative.", "At a charge of +1, it has 4 Se at 2.94 Å, where Ag had 4 Se at 2.67 Å.", "Formation energy, not settled: 1.41 eV with the Fermi level in mid-gap (0.19 eV at the valence-band top and 2.60 eV or less at the conduction-band bottom), under the conditions of growth that favour the defect most, with chemical potentials, counted from the elements at 0 K, of −4.34 eV for Sr and 0.00 eV for Ag, in equilibrium with elemental Ag, solid Ag₈SiSe₆ from Alexandria, solid SiSe₂ (structure by analogy) and solid SrAg₂SiSe₄ from OQMD. These energies put the crystal 17 meV per atom above its competing phases of other formulas, which is within the functional's error, so it is taken as level with them, which narrows the chemical potentials' range or fixes them.", "At a charge of −1 at least one starting structure didn't settle, or rearranged the whole cell, and is left out.", "These further numbers aren't settled. A state at a charge of −1 isn't counted, since the whole cell rearranged. If it is counted, then by r²SCAN's own states, at +1 and −1, (+1/−1) lies 0.01 eV below the conduction-band bottom. At a charge of 0 the search for a trapped electron found one that is bound by 0.07 eV, but only 21% of it lies on its leading atom. The distortion that traps the electron costs 0.99 eV, so that its light would peak at 1.37 eV."]}, "run_times": {"this_property": ["Our DFT code, r²SCAN single point (8 atoms, 4×4×4 k-mesh): 11 s on 4 vCPUs (AMD EPYC).", "Our DFT code, HSE06 single point with band energies (8 atoms, 4×4×4 k-mesh, bands at 2 k-points): 35 s on 16 vCPUs (AMD EPYC).", "Our DFT code, r²SCAN single point with band energies (8 atoms, 5×5×5 k-mesh, bands at 4 k-points): 9 s on 4 vCPUs (AMD EPYC).", "Our DFT code, r²SCAN DFPT Γ-point phonons, permittivity and Born charges with their ground state (8 atoms, 5×5×5 k-mesh, further k-points of its own for the field's response): 58 s on 16 vCPUs (AMD EPYC).", "pydefect, finite-size charge corrections, 17 runs: 2 to 3 s each on 4 vCPUs (AMD EPYC), summing to 37 s.", "Its runs, timed or not, include those on the perfect crystal, and any on an element, but not those behind its hull of competing phases."]}}